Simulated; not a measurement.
{"formula": "MnAl2TeO8", "space_group": "Cmmm", "property": "effective masses", "method": {"name": "r²SCAN+U without spin–orbit coupling or phonons, as the bare bands' conductivity masses, averaged over each edge's carriers at 300 K", "program": "The DFT code and BoltzTraP2 26.3.1"}, "notes": ["A carrier's mass is the harmonic mean over directions.", "The distance to the next band is the least at one k-point, among the states within 0.1 eV of the edge.", "The moments are held in their order, which a real crystal may have lost at 300 K. Another order, even of nearly the same energy, can halve or double a heavy mass.", "These masses can depend strongly on the U, and with the same U two codes differed by a quarter in one of our tests. Real carriers in such a crystal may hop as small polarons, which are left out.", "The remaining notes are on the crystal's structure and ground state.", "In our tests on oxides, the gap in r²SCAN with a U missed measured ones by 0.5 eV on average, and was about as often too wide as too narrow.", "r²SCAN+U can choose the wrong magnetic order, or give one to a crystal that really has none."], "caution": "Some of these results are doubtful; see the notes after them.", "structure": {"cell": {"a": 6.172, "b": 6.412, "c": 5.829}, "sites": [["Mn", "2a", 0, 0, 0], ["Al", "4l", 0, 0.5, 0.2395], ["Te", "2d", 0, 0, 0.5], ["O", "4g", 0.3037, 0, 0], ["O", "4h", 0.3097, 0, 0.5], ["O", "8n", 0, 0.1951, 0.2498]], "relaxed_in": "r²SCAN+U (U = 1.7 eV on Mn)", "starting_structure": "a calculated one from the Alexandria database"}, "values": {"electron_mass_mₑ": 4.4, "electron_masses_by_direction_mₑ": {"along c": 2.6, "along b": 4.5, "along a": 13}, "electron_density_of_states_mass_mₑ": 6.9, "effective_density_of_conduction_states_at_300_K_per_cm3": 4.5e+20, "distance_to_the_next_conduction_band_of_its_spin_eV": 0.31, "hole_mass_mₑ": 1.7, "hole_masses_by_direction_mₑ": {"along a": 1.3, "along b": 1.8, "along c": 2.3}, "hole_density_of_states_mass_mₑ": 1.7, "effective_density_of_valence_states_at_300_K_per_cm3": 5.4e+19, "distance_to_the_next_valence_band_of_its_spin_eV": 0.38}, "ground_state": {"method": "r²SCAN+U", "program": "dft", "energy_above_hull_meV_per_atom": 40, "magnetic_order": "antiferromagnetic"}, "notes_on_the_results": {"notes": ["The gap of these bands, 1.67 eV, is well under HSE06's, 2.95, but HSE06 can overstate the gaps of such compounds, so either may be the nearer.", "The magnetic cell is twice as large as the crystal's primitive cell. That folds the bands, so the next band can be the same one, brought from another wavevector."], "on_the_method": {"known_error": "We have no test on magnets or on bands as narrow as its electrons', whose masses depend strongly on the functional and the U, and whose real carriers often hop as small polarons."}}, "run_times": {"this_property": ["r²SCAN+U single point with band energies, 6 runs (24 atoms, 210 k-points, spin-polarised): from 14 s (bands at 1 k-point) to 52 s (bands at 301 k-points) on 16 vCPUs (AMD EPYC), summing to 3.6 min.", "BoltzTraP2, band interpolation and Boltzmann transport (24 atoms, 8 bands, 540 irreducible k-points): 10 s on 4 vCPUs (AMD EPYC).", "Together these used 58 vCPU-minutes."]}}